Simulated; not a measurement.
{"formula": "Ta3W3Mo2", "space_group": "Immm", "property": "relaxed structure and formation energy", "method": {"name": "r²SCAN", "program": "dft", "known_error": "On alloys and other crystals with few anions or none in our tests, it missed measured formation enthalpies by 0.05 eV per atom and volumes by 1.5% on average. Its competing phases and elements may have used any of our builds. Put on one zero, their energies agreed within 0.13 meV per atom in nine of ten, but about one magnetic run in fifty ended in another state."}, "notes": ["A learned potential took the relaxation's first steps, and DFT finished it. No distortion of lower symmetry was looked for, except any that an order of spins or orbitals brings, so the crystal may be unstable against one.", "The values with spin–orbit coupling rest on a further run, with no atom moved. All the others leave it out.", "The hull is built from a list of measured and predicted phases of these elements, in the same method. Most of those were relaxed by a learned potential and then loosely by DFT, which in a few left the potential's cell as it was.", "In our tests the cohesive energies of 22 transition metals missed by 0.4 eV per atom on average, and a compound carries its elements' errors in proportion.", "The states at the Fermi level are averaged over about 0.1 eV.", "A label such as Ta1 counts that element's sites, in the structure's order.", "The formation energy is relative to bcc Ta, bcc W and bcc Mo.", "Our list of phases has no other structure of this formula, so none was compared."], "structure": {"cell": {"a": 3.202, "b": 4.552, "c": 18.103}, "sites": [["Ta", "2a", 0, 0, 0], ["Ta", "4j", 0.5, 0, 0.3747], ["W", "2c", 0.5, 0.5, 0], ["W", "4j", 0.5, 0, 0.1284], ["Mo", "4i", 0, 0, 0.2479]], "relaxed_in": "r²SCAN", "before_relaxation": {"source": "a calculated one from the Alexandria database", "space_group": "Immm", "cell": {"a": 3.221, "b": 4.567, "c": 18.185}, "sites": [["Ta", "2a", 0, 0, 0], ["Ta", "4j", 0.5, 0, 0.3745], ["W", "2c", 0.5, 0.5, 0], ["W", "4j", 0.5, 0, 0.1283], ["Mo", "4i", 0, 0, 0.2481]]}}, "values": {"formation_energy_eV_per_atom": -0.124, "energy_above_hull_meV_per_atom": 37, "cohesive_energy_eV_per_atom": 7.5, "band_gap_eV": 0.0, "states_at_fermi_level_per_eV_per_atom": 0.45, "unenhanced_sommerfeld_coefficient_mJ_per_K2_per_mol_of_atoms": 1.07, "density_g_per_cm3": 16.19, "volume_Å3_per_atom": 16.49, "magnetic_order": "none", "formation_energy_with_spin_orbit_eV_per_atom": -0.122, "band_gap_with_spin_orbit_eV": 0.0, "states_at_fermi_level_with_spin_orbit_per_eV_per_atom": 0.45, "dimensions_of_bonding": 3, "is_polar": false, "nearest_neighbours_Å": {"W–Mo": 2.69, "Ta–W": 2.78}, "neighbours": {"Ta1": "8 W (4 at 2.78 and 4 at 2.82 Å) and 6 Ta (2 at 3.20 and 4 at 3.21 Å)", "Ta2": "6 W at 2.78 Å, 4 Mo (2 at 2.80 and 2 at 3.18 Å) and 4 Ta (2 at 3.20 and 2 at 3.21 Å)", "W1": "8 Ta at 2.78 Å and 6 W (2 at 3.20 and 4 at 3.25 Å)", "W2": "4 Mo (2 at 2.69 and 2 at 3.19 Å), 6 Ta (4 at 2.78 and 2 at 2.82 Å) and 4 W (2 at 3.20 and 2 at 3.25 Å)", "Mo": "4 W (2 at 2.69 and 2 at 3.19 Å), 6 Mo (4 at 2.78 and 2 at 3.20 Å) and 4 Ta (2 at 2.80 and 2 at 3.18 Å)"}, "lowest_mixture_of_other_formulas": [{"formula": "Ta3W2Mo3", "space_group": "Immm", "share_of_atoms": 0.625, "formation_energy_eV_per_atom": -0.181, "structure_is_by_analogy": true}, {"formula": "TaW2", "space_group": "I4/mmm", "share_of_atoms": 0.234, "formation_energy_eV_per_atom": -0.119, "structure_is_from": "OQMD"}, {"formula": "Ta4W4Mo", "space_group": "P-3m1", "share_of_atoms": 0.141, "formation_energy_eV_per_atom": -0.137, "structure_is_from": "our own calculations"}], "energy_above_that_mixture_meV_per_atom": 37}, "notes_on_the_results": {"notes": ["The relaxed crystal is itself among the listed phases, one from Alexandria.", "No lower state came from starting with parallel spins."]}, "run_times": {"relaxation_and_ground_state": ["The learned potential PET-MAD, first guess at the structure, which DFT may not use (8 atoms): 13 s on 4 vCPUs (AMD EPYC).", "r²SCAN single point, 5 runs (8 atoms): from 13 s (336 k-points, spin-polarised, light settings) to 19 s (640 k-points) on 4 vCPUs, summing to 79 s.", "r²SCAN relaxation, 2 runs (8 atoms): 9 s (640 k-points, 5 steps) and 11 s (336 k-points, 6 steps) on 16 vCPUs (AMD EPYC).", "r²SCAN single point with band energies (8 atoms, 400 k-points, bands at 282 k-points): 14 s on 16 vCPUs (AMD EPYC).", "r²SCAN single point with density of states (8 atoms, 200 k-points, 1,600-point k-mesh for the density of states): 12 s on 16 vCPUs (AMD EPYC).", "r²SCAN+SOC single point with density of states (8 atoms, 200 k-points, 1,600-point k-mesh for the density of states): 27 s on 16 vCPUs (AMD EPYC).", "Together these used 26 vCPU-minutes."]}}